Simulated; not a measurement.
{"formula": "MoSe2", "space_group": "R3m", "property": "point defect", "of": {"defect": "O on Se's site", "site": ["Se", "3a", 0, 0, 0.2489]}, "method": {"name": "HSE06 supercell at one k-point, with the atoms held where r²SCAN+rVV10 left them after a search in PBEsol, and corrected for its size", "program": "VASP 6.6.1, with our DFT code for the band gap and the permittivities, and pydefect 0.10.1 for the correction", "known_error": "This sort of defect wasn't checked systematically, but donors' levels deeper than 0.1 eV were 0.3 eV from measured ones on average, and anion vacancies' 0.5 eV."}, "notes": ["Charges from +2 to −2 were calculated, in a supercell of 48 atoms whose images lie 10.1 Å apart. There, at one mean-value k-point, away from Γ, VASP relaxed 13 defect structures with PBEsol, and then, with r²SCAN+rVV10, the best at each charge that the defect held. A relaxation stops, often at its first step in the second functional, once it is predicted to gain under 4 meV more in the first or 8 meV in the second, and that gain is counted. One that runs out of steps may have up to 50 meV left. The size correction (after Kumagai and Oba) uses a static permittivity of 6.9 to 16.4 by axis. Of two sites it is on the one that is lowest at a charge of 0, by 0.01 eV in PBEsol. Its other charges were started only there, and on another site its levels may differ.", "VASP then ran HSE06 on one of the defect's structures and on the perfect cell, with the atoms held. Those are the states that were stable in r²SCAN or might become so, and the hybrid hasn't tested any other charge. The valence-band top is the perfect cell's highest level, moved by r²SCAN's step from its k-point to the true top, and the gap of 1.4 eV is HSE06's by our DFT code.", "An electron that might trap itself beside it wasn't sought. Only the nearest neighbours are listed, so longer bonds may be left out."], "caution": "The crystal's structure or ground state is in some doubt; see the notes after the results.", "values": {"host_band_gap_eV": 1.41, "stable_charges": [0], "transition_levels": []}, "structure": {"cell": {"a": 3.308, "c": 19.602}, "sites": [["Mo", "3a", 0, 0, 0], ["Se", "3a", 0, 0, 0.2489], ["Se", "3a", 0, 0, 0.4178]], "relaxed_in": "r²SCAN+rVV10", "starting_structure": "a calculated one from the Open Quantum Materials Database"}, "ground_state": {"method": "r²SCAN+rVV10", "program": "our DFT code", "energy_above_hull_meV_per_atom": 0, "magnetic_order": "none"}, "notes_on_the_results": {"notes": ["The defect is neutral at every Fermi level, with no level found in the gap. No positive state was found to be stable in the gap. No negative state was found to be stable in the gap.", "Counting from the valence-band top, the study from r²SCAN+rVV10's energies, in the same gap, has no level in the gap.", "At a charge of 0, it has 3 Mo at 2.06 Å, where Se had 3 Mo at 2.53 Å, and lies 0.7 Å off the site.", "The remaining notes are on the crystal's structure and ground state.", "At its size, the gap in r²SCAN+rVV10 is typically 20 to 40% too narrow, by our tests, and can be under half the real one."]}, "run_times": {"this_property": ["Our DFT code, r²SCAN single point, 2 runs (3 atoms): 2 s (196 k-points) and 3 s (722 k-points) on 4 vCPUs (AMD EPYC).", "Our DFT code, r²SCAN single point with band energies, 4 runs (3 atoms): from 3 s (196 k-points, bands at 19 k-points) to 4 s (432 k-points, bands at 4 k-points) on 4 vCPUs (AMD EPYC), summing to 14 s.", "Our DFT code, HSE06 single point with band energies (3 atoms, 256 k-points, bands at 4 k-points): 20 s on 16 vCPUs (AMD EPYC).", "Our DFT code, r²SCAN DFPT Γ-point phonons, permittivity and Born charges with their ground state (3 atoms, 256 k-points, 256-point k-mesh for the density and further k-points of its own for the field's response): 13 s on 4 vCPUs (AMD EPYC).", "pydefect, finite-size charge corrections, 11 runs: 2 to 3 s each on 4 vCPUs (AMD EPYC), summing to 29 s.", "Its runs, timed or not, include those on the perfect crystal, and the semilocal search for the defect's structures."]}}